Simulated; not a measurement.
{"formula": "C26H28CoN2O10", "space_group": "P-1", "property": "band gap", "method": {"name": "HSE06, without phonons or spin–orbit coupling", "program": "dft", "known_error": "In our tests on 44 magnetic insulators of 3d metals, HSE06 missed the measured gap, mostly an edge of absorption, by 0.7 eV on average, and was usually too wide."}, "notes": ["Excitations within a partly filled d shell can absorb light far below this gap.", "Coordinates of k are in the reciprocal axes of the conventional cell.", "The remaining notes are on the crystal's structure and ground state.", "r²SCAN+rVV10 can choose the wrong magnetic order, or give one to a crystal that really has none."], "caution": "The crystal's structure or ground state is in some doubt; see the notes after the results.", "structure": {"cell": {"a": 6.194, "b": 6.866, "c": 15.363, "alpha": 98.64, "beta": 95.66, "gamma": 115}, "sites": [["N", "2i", 0.1808, 0.1291, 0.1326], ["H", "2i", 0.0003, 0.6336, 0.3078], ["H", "2i", 0.0557, 0.1349, 0.3408], ["H", "2i", 0.1375, 0.9479, 0.8194], ["H", "2i", 0.1047, 0.6784, 0.9364], ["H", "2i", 0.1477, 0.6782, 0.4682], ["H", "2i", 0.1537, 0.337, 0.9233], ["H", "2i", 0.1424, 0.181, 0.5884], ["H", "2i", 0.2702, 0.7869, 0.0314], ["H", "2i", 0.2641, 0.6954, 0.749], ["H", "2i", 0.3023, 0.5793, 0.5811], ["H", "2i", 0.299, 0.2339, 0.7505], ["H", "2i", 0.3803, 0.2867, 0.9318], ["H", "2i", 0.3838, 0.8651, 0.599], ["H", "2i", 0.483, 0.7819, 0.9031], ["Co", "1a", 0, 0, 0], ["C", "2i", 0.0563, 0.1099, 0.1999], ["C", "2i", 0.1639, 0.1546, 0.2887], ["C", "2i", 0.187, 0.6705, 0.3309], ["C", "2i", 0.2409, 0.6648, 0.1713], ["C", "2i", 0.2703, 0.6956, 0.4211], ["C", "2i", 0.3384, 0.6935, 0.2681], ["C", "2i", 0.3313, 0.2249, 0.6123], ["C", "2i", 0.4115, 0.2208, 0.309], ["C", "2i", 0.4211, 0.2033, 0.1527], ["C", "2i", 0.4186, 0.2519, 0.7021], ["C", "2i", 0.4558, 0.744, 0.5992], ["C", "2i", 0.4583, 0.7504, 0.7607], ["C", "2i", 0.4874, 0.2548, 0.5504], ["O", "2i", 0.0132, 0.5727, 0.1469], ["O", "2i", 0.199, 0.8209, 0.978], ["O", "2i", 0.2431, 0.28, 0.96], ["O", "2i", 0.3918, 0.7379, 0.1208], ["O", "2i", 0.3882, 0.2325, 0.4644]], "relaxed_in": "r²SCAN+rVV10", "starting_structure": "a measured one from the Crystallography Open Database"}, "values": {"band_gap_eV": 3.99, "gap_type": "direct", "valence_top_at": "zone-boundary point k = (0.5, 0, 0)", "conduction_bottom_at": "zone-boundary point k = (0.5, 0, 0)", "least_direct_gap_eV": 3.99}, "ground_state": {"method": "r²SCAN+rVV10", "program": "dft", "energy_above_hull_meV_per_atom": 168, "band_gap_eV": 1.76, "magnetic_order": "ferromagnetic", "kind_of_order_is_decided_in_this_method": false}, "notes_on_the_results": {"notes": ["Both edges belong to the minority spin.", "The valence bands are as high at the zone-boundary point k = (0, 0.5, −0.5), to within 0.01 eV.", "The remaining notes are on the crystal's structure and ground state.", "The magnetic order is undecided, since the lowest states are too close to rank with confidence."]}, "run_times": {"this_property": ["HSE06 single point with band energies (67 atoms, 18 k-points, bands at 8 k-points, spin-polarised): 3.0 min on 32 vCPUs (Intel Xeon)."]}}